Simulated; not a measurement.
{"formula": "GaAlS3", "space_group": "P2_1/m", "property": "electric field gradients and quadrupole couplings", "method": {"name": "r²SCAN+rVV10", "program": "dft", "known_error": "In our tests on 74 crystals, 83 quadrupole couplings of various elements lay typically 10% from the measured ones, and within 25% four times in five, though small ones can be far off."}, "notes": ["The gradients are for atoms at rest. Vzz is the tensor's principal value of largest size. A coupling is the size of eQVzz/h, for the isotope's tabulated quadrupole moment Q (Stone, IAEA, INDC(NDS)-0833, 2021). A site's number counts its element's sites in the structure's order.", "The remaining notes are on the crystal's structure and ground state.", "The gap in r²SCAN+rVV10 is typically 20 to 30% too narrow, by our tests."], "caution": "The crystal's structure or ground state is in some doubt; see the notes after the results.", "values": {"sites": {"Ga": {"Vzz_1e21_V_per_m2": 10.7, "asymmetry": 0.71, "isotope": "69Ga", "quadrupole_coupling_size_MHz": 44.2, "highest_NQR_line_MHz": 23.9}, "Al": {"Vzz_1e21_V_per_m2": 2.46, "asymmetry": 0.21, "Vzz_axis": "along c", "isotope": "27Al", "quadrupole_coupling_size_MHz": 8.73, "highest_NQR_line_MHz": 2.6}, "S1": {"Vzz_1e21_V_per_m2": 2.09, "asymmetry": 0.71, "isotope": "33S", "quadrupole_coupling_size_MHz": 3.51, "highest_NQR_line_MHz": 1.89}, "S2": {"Vzz_1e21_V_per_m2": -14.0, "asymmetry": 0.33, "isotope": "33S", "quadrupole_coupling_size_MHz": 23.5, "highest_NQR_line_MHz": 12.0}, "S3": {"Vzz_1e21_V_per_m2": -10.5, "asymmetry": 0.38, "isotope": "33S", "quadrupole_coupling_size_MHz": 17.6, "highest_NQR_line_MHz": 8.99}}}, "structure": {"cell": {"a": 6.779, "b": 3.518, "c": 8.88, "beta": 99.72}, "sites": [["Ga", "2e", 0.1843, 0.25, 0.3206], ["Al", "2e", 0.3263, 0.25, 0.8815], ["S", "2e", 0.435, 0.25, 0.1475], ["S", "2e", 0.7498, 0.25, 0.5328], ["S", "2e", 0.8985, 0.25, 0.1426]], "relaxed_in": "r²SCAN+rVV10", "starting_structure": "a calculated one from the Alexandria database"}, "ground_state": {"method": "r²SCAN+rVV10", "program": "dft", "energy_above_hull_meV_per_atom": 107, "magnetic_order": "none"}, "notes_on_the_results": {"notes": ["By Löwdin's projections, Al's p orbital along the axis of Vzz holds 0.46 electrons, and the two across it 0.57 each on average. These counts move charge from anions to cations, so they compare only between sites with like neighbours, and to about 0.03 electron. In our tests an imbalance of under 0.2 electron followed the gradient poorly.", "The remaining notes are on the crystal's structure and ground state.", "The crystal lies 107 meV per atom above another structure of this formula, one built by analogy with a form of GaCrSe₃, in space group Pnma."]}, "run_times": {"this_property": ["r²SCAN+rVV10 single point with electric field gradients (10 atoms, 168 k-points): 17 s on 4 vCPUs (Intel Xeon).", "r²SCAN+rVV10 single point (10 atoms, 168 k-points): 32 s on 4 vCPUs (Intel Xeon).", "Together these used 3.3 vCPU-minutes."]}}